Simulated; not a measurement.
{"formula": "CaRhGa6", "space_group": "P4/mmm", "property": "electric field gradients and quadrupole couplings", "method": {"name": "r²SCAN", "program": "dft", "known_error": "In our tests on 74 crystals, 83 quadrupole couplings of various elements lay typically 10% from the measured ones, and within 25% four times in five, though small ones can be far off."}, "notes": ["The gradients are for atoms at rest. Vzz is the tensor's principal value of largest size. A coupling is the size of eQVzz/h, for the isotope's tabulated quadrupole moment Q (Stone, IAEA, INDC(NDS)-0833, 2021). A site's number counts its element's sites in the structure's order."], "caution": "Some of these results are doubtful; see the notes after them.", "values": {"sites": {"Ca": {"Vzz_1e21_V_per_m2": 1.87, "asymmetry": 0.0, "isotope": "43Ca", "quadrupole_coupling_size_MHz": 1.84, "highest_NQR_line_MHz": 0.395}, "Rh": {"Vzz_1e21_V_per_m2": 0.03}, "Ga1": {"Vzz_1e21_V_per_m2": -2.84, "asymmetry": 0.0, "Vzz_axis": "along c (towards a neighbouring Ga)", "isotope": "69Ga", "quadrupole_coupling_size_MHz": 11.8, "highest_NQR_line_MHz": 5.88}, "Ga2": {"Vzz_1e21_V_per_m2": 6.07, "asymmetry": 0.22, "Vzz_axis": "at right angles to c", "isotope": "69Ga", "quadrupole_coupling_size_MHz": 25.1, "highest_NQR_line_MHz": 12.7}}}, "structure": {"cell": {"a": 4.216, "c": 8.312}, "sites": [["Ca", "1a", 0, 0, 0], ["Rh", "1b", 0, 0, 0.5], ["Ga", "2h", 0.5, 0.5, 0.1456], ["Ga", "4i", 0, 0.5, 0.332]], "relaxed_in": "r²SCAN", "starting_structure": "a calculated one from the Open Quantum Materials Database"}, "ground_state": {"method": "r²SCAN", "program": "dft", "energy_above_hull_meV_per_atom": 13, "magnetic_order": "none"}, "notes_on_the_results": {"notes": ["By Löwdin's projections, Ga1's p orbital along the axis of Vzz holds 0.79 electrons, and the two across it 0.78 each on average; Ga2's p orbital along the axis of Vzz holds 0.57 electrons, and the two across it 0.71 each on average. These counts move charge from anions to cations, so they compare only between sites with like neighbours, and to about 0.03 electron. In our tests an imbalance of under 0.2 electron followed the gradient poorly.", "At Ca and Rh, a coarser mesh of k-points may change the gradient by up to a quarter, or by 0.04 × 10²¹ V/m² where it is small.", "At Rh the asymmetry comes out as 0.00. Only Vzz is given as a value, and it shows only that the gradient is near zero, since in a metal so small a one may be mostly the k-mesh's noise."]}, "run_times": {"this_property": ["r²SCAN single point with electric field gradients (8 atoms, 2,700 k-points): 10 s on 16 vCPUs (AMD EPYC).", "r²SCAN single point with electric field gradients (8 atoms, 1,210 k-points): 19 s on 4 vCPUs (AMD EPYC).", "r²SCAN single point (8 atoms, 576 k-points): 19 s on 4 vCPUs (AMD EPYC).", "Together these used 5.2 vCPU-minutes."]}}